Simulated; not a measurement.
{"formula": "CdSnP2", "space_group": "I-42d", "property": "the band gap in the modified Becke–Johnson potential, a semilocal stand-in for a hybrid", "method": {"name": "the mBJ potential, starting from the crystal as relaxed in r²SCAN+rVV10", "program": "VASP 6.6.1", "run_in": "mBJ", "in_general": "Tran and Blaha's potential (2009) is made for gaps. It is self-consistent on the ground state's structure and magnetic order, without spin–orbit coupling. In our tests against measured gaps, it erred by 0.2 eV without bias for 29 common s–p semiconductors, where r²SCAN was 0.55 too low. mBJ averaged 0.7 too low for wide-gap insulators, 0.4 for empty d shells and 1.3 for copper(I). Open d shells can be far off. VASP gives the potential and its levels, and our own scripts find the band edges.", "caveats": ["The authors of mBJ fitted its two parameters to the measured band gaps of 23 solids, and this crystal may have been among them."]}, "values": {"band_gap_in_mBJ_in_eV": 1.24, "excess_of_the_least_direct_gap_over_the_band_gap_in_mBJ_in_eV": 0}, "structure": {"cell": {"a": 5.911, "c": 11.551}, "sites": [["Cd", "4a", 0, 0, 0], ["Sn", "4b", 0, 0, 0.5], ["P", "8d", 0.2571, 0.25, 0.125]], "relaxed_in": "r²SCAN+rVV10", "starting_structure": "a calculated one from the Materials Project"}, "notes_on_the_results": {"notes": ["Band gap in mBJ, by VASP, on the structure that r²SCAN+rVV10 gave: 1.24 eV, direct, at Γ.", "The potential's strength c, which follows from the cell's mean of |∇ρ|/ρ, is 1.22. Becke and Johnson's own potential has c = 1.", "Band gap in r²SCAN+rVV10 itself, by our DFT code in the ground state: 0.81 eV, direct, at Γ."]}, "run_times": {"this_calculation": ["VASP, mBJ ground state and band-edge search (8 atoms, 5×5×5 k-mesh): 93 s on 16 vCPUs (AMD EPYC)."]}}